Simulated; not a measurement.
{"formula": "GdBiBr6", "space_group": "C2", "property": "Mössbauer parameters", "of": {"nucleus": "155Gd"}, "method": {"name": "r²SCAN+rVV10", "program": "dft", "known_error": "In our tests its isomer shifts missed 17 measured ones by 0.02 mm/s on average, of a range of 0.7."}, "notes": ["The parameters are for atoms at rest. Velocities are for the γ ray of 86.5 keV. The coupling is eQVzz, for the ground level's tabulated quadrupole moment Q of +1270 mb (Stone, IAEA, INDC(NDS)-0833, 2021).", "The isomer shift is against a source in SmPd₃, from the density at the nucleus by a straight line that is fitted to the measured shifts of 17 sites. Thirteen of those sites are in closely related silicides, and none is in an oxide. In our tests on three metals, Vzz was 0.4 to 1.6 times the measured one.", "Spin–orbit coupling is left out, which can move the gradients at and beside Gd and Bi. In our tests it moved some heavy elements' by next to nothing, and Bi's in Bi₂Se₃ by over half.", "The gradients are those of the magnetic state, whose order, uneven filling of the orbitals or slight distortion can give a site a gradient or an asymmetry that the structure's symmetry forbids.", "The remaining notes are on the crystal's structure and ground state.", "Without spin–orbit coupling, the gap in r²SCAN+rVV10 of a compound of Pb, Bi or Po can be far wider than the real one, as it is in PbTe and Bi₂Te₃.", "With spin–orbit coupling a gap in r²SCAN+rVV10 is usually too narrow, so it needn't be nearer the real one than the gap without.", "r²SCAN+rVV10 can choose the wrong magnetic order, or give one to a crystal that really has none."], "caution": "The crystal's structure or ground state is in some doubt; see the notes after the results.", "values": {"sites": {"Gd": {"isomer_shift_mm_per_s": 0.52, "quadrupole_coupling_mm_per_s": 0.76, "Vzz_1e21_V_per_m2": 1.73, "asymmetry": 0.06, "Vzz_axis": "at 55° to its shortest bond (to Br)"}}}, "structure": {"cell": {"a": 7.165, "b": 12.389, "c": 6.781, "beta": 110.47}, "sites": [["Gd", "2a", 0, 0, 0], ["Bi", "2a", 0, 0.6673, 0], ["Br", "4c", 0.2426, 0.0036, 0.7485], ["Br", "4c", 0.2378, 0.8358, 0.2579], ["Br", "4c", 0.2482, 0.661, 0.7477]], "relaxed_in": "r²SCAN+rVV10", "starting_structure": "a calculated one from the Open Quantum Materials Database"}, "ground_state": {"method": "r²SCAN+rVV10", "program": "dft", "energy_above_hull_meV_per_atom": 13, "magnetic_order": "ferromagnetic", "kind_of_order_is_decided_in_this_method": false}, "notes_on_the_results": {"notes": ["No hyperfine field is given, since in our tests at Eu and Gd its contact part was 3 to 8 times the whole measured field.", "The remaining notes are on the crystal's structure and ground state.", "The magnetic order is undecided, since the lowest states are too close to rank with confidence."]}, "run_times": {"this_property": ["r²SCAN+rVV10 single point with electric field gradients (8 atoms, 160 k-points, spin-polarised): 58 s on 16 vCPUs (Intel Xeon)."]}}